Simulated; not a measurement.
{"material": "amorphous B₆₆N₂₆C₈ at 3.087 g/cm³", "family": "covalent amorphous films", "design": {"base": "B", "second": "N", "second_percent": 26, "third": "C", "third_percent": 8, "fourth": null, "fourth_percent": 0, "packing": 100}, "nominal_atomic_percent": {"B": 66.0, "C": 8.0, "N": 26.0}, "method": "One cell of this glass, which learned potentials quenched from the melt and DFT then relaxed. One cell's values scatter about the glass's. Springs hindered gas molecules from forming while it was hot, and where there is Si they also hinder any O from bonding to C or H. The density is an input. So fast a quench leaves far more dangling bonds than a real film has, and the composition may really crystallise or unmix. VASP then calculated the cells in r²SCAN+rVV10 at one k-point, without spin. A cell counts as relaxed if no force is over 0.15 eV/Å. A learned potential proposes how the ions follow a strain or a field, and directions in which it slides are pinned. That can leave one cell's modulus a fifth too high. The moduli are Voigt's averages, an upper bound. Neighbours are counted within 0.4 Å of the sum of their covalent radii but not across four-membered rings, and their means are over the atoms other than hydrogen. The mean bond length averages each kind of bond's median, and leaves out bonds to hydrogen. The formation energy is from the elements' crystals and molecules, whose runs had their own cutoff and k-meshes, with no correction. The electrons' responses are plain r²SCAN's. The spectrum is of independent electrons on a finer mesh, with the empty bands raised by HSE06's shift. The index is at 633 nm, from ε∞ in a finite field, with that spectrum's dispersion. A defect's absorption can pull a cell's index below √ε∞.", "check_against_measurements": {"summary": "Against measurements on deposited films, at their measured densities, this method's mean error, and its root-mean-square error in a change, were: Young's modulus 15% high and 31% (9 cases, and 4 with no value); index 31% high and 76% (10 cases, and 7 with no value); dielectric constant κ 4% low and 23% (13 cases, and 1 with no value). Over amorphous materials of all sorts, they were 1% high and 2% for 50 bond lengths, and 1% high and 13% for 53 coordination numbers. The index did no better than predicting no change. No formation energy or thermal conductivity was compared.", "properties": {"Young's modulus": {"bar": "missed, with an error in a change of 31%, against a bar of 22% and 143% for predicting no change", "least_change_taken_as_resolved": "37%"}, "dielectric constant κ": {"bar": "missed, with an error in a change of 23%, against a bar of 15% and 40% for predicting no change", "least_change_taken_as_resolved": "27%"}, "mean bond length": {"bar": "missed, with an error in a change of 2.7% among films, against a bar of 2% and 22% for predicting no change", "least_change_taken_as_resolved": "4%"}, "mean coordination number": {"bar": "missed, with an error in a change of 13% (15% among films), against a bar of 10% and 69% for predicting no change", "least_change_taken_as_resolved": "17%"}}, "failed": {"refractive index": "an error in a change of 76%, against a bar of 3.5% and 18% for predicting no change"}}, "atoms_in_the_cell": {"B": 66, "C": 8, "N": 26}, "density_g_per_cm3": 3.087, "youngs_modulus_gpa": 597.187, "mean_coordination": 4.6, "mean_bond_length_angstrom": 1.643, "formation_energy_ev_per_atom": -0.316, "pressure_gpa": 14.738, "bulk_modulus_gpa": 325.446, "shear_modulus_gpa": 250.043, "failures": [], "structure_from_the_learned_potential": {"cubic_cell_side_angstrom": 8.579, "positions_angstrom": {"B": [[1.412, 8.063, 0.461], [5.679, 5.623, 4.874], [4.743, 6.924, 5.46], [7.697, 7.013, 7.258], [2.717, 1.754, 7.417], [0.484, 5.922, 7.296], [4.001, 5.691, 4.552], [5.877, 2.768, 0.397], [2.6, 0.055, 5.244], [7.374, 6.138, 5.638], [7.136, 8.504, 7.658], [7.474, 3.847, 7.173], [1.493, 3.907, 7.465], [1.279, 6.397, 0.523], [5.126, 6.071, 7.977], [2.979, 6.073, 6.907], [5.291, 6.394, 2.115], [3.321, 6.189, 2.749], [7.809, 4.655, 0.98], [1.738, 3.815, 3.359], [7.45, 1.253, 1.05], [0.162, 1.801, 7.458], [1.447, 1.049, 1.031], [0.349, 4.301, 5.309], [0.039, 0.045, 7.047], [3.916, 4.279, 8.162], [6.158, 0.903, 0.025], [4.214, 2.41, 6.812], [4.203, 3.689, 2.228], [2.432, 3.141, 1.18], [4.714, 8.479, 3.313], [4.349, 7.549, 0.462], [2.398, 5.377, 1.386], [4.023, 1.287, 1.161], [4.163, 8.541, 7.227], [6.268, 7.243, 4.709], [8.236, 6.084, 0.209], [1.142, 4.37, 0.513], [2.896, 7.862, 2.685], [7.304, 8.123, 5.857], [6.413, 1.316, 6.9], [3.145, 4.29, 5.46], [2.447, 5.964, 4.244], [6.106, 1.934, 3.094], [7.905, 2.8, 5.17], [1.272, 6.651, 5.171], [3.545, 7.415, 4.34], [4.731, 5.12, 3.055], [4.255, 1.778, 4.995], [1.618, 2.313, 5.341], [5.734, 3.757, 5.026], [0.187, 5.935, 3.199], [1.307, 8.191, 3.199], [0.211, 1.709, 3.211], [5.84, 0.352, 5.28], [7.372, 8.185, 2.645], [1.617, 8.015, 7.344], [6.998, 7.291, 0.316], [6.322, 5.82, 3.221], [0.034, 7.403, 1.199], [2.836, 7.07, 1.076], [0.431, 3.187, 1.309], [2.697, 1.557, 3.158], [5.734, 4.524, 7.599], [7.681, 3.825, 3.255], [0.168, 0.321, 5.343]], "C": [[6.376, 4.752, 6.083], [1.783, 5.341, 2.94], [7.543, 5.133, 2.576], [4.957, 1.027, 6.352], [6.06, 7.504, 3.073], [2.903, 4.588, 7.045], [4.323, 6.939, 6.98], [5.605, 6.681, 0.692]], "N": [[2.72, 1.828, 0.482], [5.305, 1.071, 4.065], [0.053, 5.781, 4.806], [7.411, 1.134, 2.562], [0.324, 3.123, 2.824], [4.731, 0.391, 0.194], [0.122, 1.843, 0.49], [2.821, 2.989, 2.691], [6.675, 3.043, 4.071], [2.791, 1.448, 4.702], [5.159, 2.505, 1.782], [4.914, 3.226, 7.859], [0.082, 7.427, 2.73], [0.241, 4.517, 6.835], [3.444, 4.304, 0.968], [7.484, 2.418, 6.662], [4.369, 3.242, 5.332], [1.447, 2.4, 6.93], [6.842, 3.946, 0.034], [1.226, 8.102, 4.737], [2.727, 0.282, 6.872], [1.632, 6.665, 6.664], [1.772, 3.731, 4.875], [1.359, 1.015, 2.614], [0.254, 1.696, 4.742], [3.67, 0.573, 2.441]]}}, "structure_relaxed_by_dft": {"cubic_cell_side_angstrom": 8.579, "positions_angstrom": {"B": [[1.402, 8.079, 0.491], [5.657, 5.662, 4.896], [4.728, 6.974, 5.474], [7.699, 7.025, 7.207], [2.711, 1.764, 7.422], [0.427, 5.914, 7.263], [3.971, 5.752, 4.559], [5.861, 2.846, 0.45], [2.595, 0.051, 5.249], [7.408, 6.118, 5.643], [7.116, 8.476, 7.568], [7.484, 3.812, 7.189], [1.487, 3.898, 7.465], [1.293, 6.424, 0.528], [5.1, 5.996, 7.98], [2.951, 6.057, 6.918], [5.322, 6.417, 2.099], [3.338, 6.176, 2.735], [7.82, 4.675, 0.998], [1.739, 3.822, 3.353], [7.464, 1.248, 1.065], [0.153, 1.765, 7.467], [1.439, 1.048, 1.032], [0.352, 4.34, 5.281], [0.072, 0.018, 7.094], [3.947, 4.257, 8.143], [6.182, 0.738, 0.049], [4.215, 2.395, 6.804], [4.225, 3.694, 2.255], [2.475, 3.139, 1.175], [4.686, 8.461, 3.309], [4.357, 7.507, 0.366], [2.411, 5.373, 1.358], [4.008, 1.259, 1.156], [4.142, 8.54, 7.239], [6.266, 7.27, 4.69], [8.274, 6.08, 0.251], [1.159, 4.363, 0.5], [2.874, 7.855, 2.639], [7.283, 8.19, 5.825], [6.45, 1.247, 6.776], [3.134, 4.289, 5.472], [2.432, 5.974, 4.209], [6.104, 1.942, 3.098], [7.876, 2.781, 5.157], [1.293, 6.672, 5.148], [3.538, 7.472, 4.384], [4.779, 5.121, 3.079], [4.232, 1.784, 4.975], [1.618, 2.321, 5.346], [5.743, 3.73, 5.047], [0.193, 5.947, 3.182], [1.318, 8.194, 3.182], [0.215, 1.724, 3.207], [5.772, 0.363, 5.268], [7.373, 8.213, 2.688], [1.623, 7.992, 7.334], [6.974, 7.351, 0.293], [6.355, 5.833, 3.218], [0.04, 7.4, 1.194], [2.892, 7.045, 1.067], [0.431, 3.205, 1.321], [2.694, 1.557, 3.154], [5.704, 4.481, 7.586], [7.738, 3.843, 3.393], [0.169, 0.341, 5.329]], "C": [[6.36, 4.768, 6.081], [1.763, 5.356, 2.909], [7.55, 5.114, 2.608], [4.944, 1.024, 6.373], [6.062, 7.528, 3.06], [2.9, 4.568, 7.055], [4.296, 6.913, 7.026], [5.639, 6.655, 0.673]], "N": [[2.718, 1.836, 0.482], [5.279, 1.082, 4.046], [0.062, 5.804, 4.79], [7.408, 1.16, 2.579], [0.34, 3.139, 2.825], [4.738, 0.38, 0.193], [0.117, 1.868, 0.509], [2.841, 2.995, 2.695], [6.662, 3.028, 4.088], [2.784, 1.454, 4.702], [5.189, 2.515, 1.793], [4.943, 3.176, 7.857], [0.057, 7.444, 2.72], [0.224, 4.502, 6.819], [3.478, 4.294, 0.962], [7.483, 2.408, 6.651], [4.373, 3.238, 5.34], [1.435, 2.392, 6.932], [6.863, 3.925, 0.055], [1.201, 8.124, 4.731], [2.713, 0.28, 6.877], [1.632, 6.634, 6.653], [1.763, 3.747, 4.875], [1.352, 1.028, 2.618], [0.252, 1.712, 4.743], [3.665, 0.568, 2.426]]}}, "run_times": ["melt and quenches on learned NEPs in LAMMPS, and an anneal on PET-MAD-S 1.6, 6 runs (100 atoms): 6,121 to 6,726 s each on 4 vCPUs (AMD EPYC).", "r²SCAN+rVV10 relaxation in VASP, 6 runs (100 atoms): 322 to 1,112 s each on 16 vCPUs (AMD EPYC, Intel Xeon).", "r²SCAN response to a field in VASP, 3 runs (100 atoms): 793 to 1,273 s each on 16 vCPUs (AMD EPYC).", "r²SCAN+rVV10 force constants in VASP (100 atoms): 490 s on 16 vCPUs (AMD EPYC).", "r²SCAN+rVV10 elastic constants in VASP, 5 runs (100 atoms): 513 to 1,075 s each on 16 vCPUs (AMD EPYC).", "HSE06 levels in VASP, 4 runs (100 atoms): 41 to 59 s each on 16 vCPUs (AMD EPYC).", "r²SCAN optical spectrum in VASP, 4 runs (100 atoms): 138 to 174 s each on 16 vCPUs (AMD EPYC, Intel Xeon).", "a step, with no result: 1,187 s on 16 vCPUs (Intel Xeon).", "r²SCAN+rVV10 force constants in VASP, with no result, 2 runs: 193 to 269 s each on 16 vCPUs (AMD EPYC, Intel Xeon).", "r²SCAN+rVV10 elastic constants in VASP, with no result: 173 s on 16 vCPUs (Intel Xeon).", "r²SCAN response to a field in VASP, with no result: 3,927 s on 16 vCPUs (AMD EPYC)."]}